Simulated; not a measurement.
{"formula": "Cu2InSe2S", "space_group": "Cc", "property": "Bader charges", "method": {"name": "r²SCAN, with Bader's analysis of the density", "program": "our DFT code", "known_error": "In our tests on over 100 crystals, our DFT code's and VASP's mean charges of an element differed by 0.01 e in the median, and by about 0.3 e at most, in perchlorates, where our DFT code's match a calculation with all the electrons."}, "notes": ["Sites are numbered by element in the order of the structure's list, and are given only where an element's atoms differ by 0.05 e or more.", "A Bader charge is not an oxidation state: in a salt it's usually smaller, and in an alloy it also counts how the atoms share the space.", "Our own script averages the atoms' charges, and gives any maximum of the density on a bond between two like atoms of a non-metal or metalloid to those atoms.", "Electrons between the atoms, as in an electride, count as an atom's unless the density has a maximum there."], "structure": {"cell": {"a": 6.89, "b": 11.831, "c": 6.841, "beta": 109.96}, "sites": [["Cu", "4a", 0, 0.0729, 0], ["Cu", "4a", 0.02, 0.2365, 0.5225], ["In", "4a", 0.0328, 0.4084, 0.0278], ["Se", "4a", 0.3768, 0.0943, 0.122], ["Se", "4a", 0.3842, 0.2681, 0.6501], ["S", "4a", 0.4153, 0.4188, 0.1504]], "relaxed_in": "r²SCAN", "starting_structure": "a calculated one from the Open Quantum Materials Database"}, "values": {"mean_charges_e": {"Cu": 0.52, "In": 1.15, "Se": -0.69, "S": -0.82}, "charges_of_unlike_sites_e": {"Se1": -0.73, "Se2": -0.65}, "mean_basin_volumes_Å3": {"Cu": 14.4, "In": 20.1, "Se": 28.8, "S": 24.6}}, "ground_state": {"method": "r²SCAN", "program": "our DFT code", "energy_above_hull_meV_per_atom": 2, "magnetic_order": "none"}, "run_times": {"this_property": ["Our DFT code, r²SCAN single point with Bader charges (12 atoms, 360 k-points): 39 s on 16 vCPUs (AMD EPYC)."]}}